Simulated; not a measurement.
{"formula": "Mg4TiIn5", "space_group": "P4/mmm", "property": "electric field gradients and quadrupole couplings", "method": {"name": "r²SCAN", "program": "dft", "known_error": "In our tests on 74 crystals, none a known magnet or with a U, 83 quadrupole couplings lay typically 10% from the measured ones, but small ones can be far off, and in four salts with nearly degenerate d orbitals Fe's Mössbauer splittings were mostly 1.6 to 3 times too large."}, "notes": ["The gradients are for atoms at rest. Vzz is the tensor's principal value of largest size. A coupling is the size of eQVzz/h, for the isotope's tabulated quadrupole moment Q (Stone, IAEA, INDC(NDS)-0833, 2021). A site's number counts its element's sites in the structure's order.", "Spin–orbit coupling is left out, which can move the gradients at and beside In. In our tests it moved some heavy elements' by next to nothing, and Bi's in Bi₂Se₃ by over half.", "The gradients are those of the magnetic state, whose order, uneven filling of the orbitals or slight distortion can give a site a gradient or an asymmetry that the structure's symmetry forbids. Where it makes a site's atoms differ, the largest is given. An NQR line leaves out the hyperfine field of that order, which would split it.", "The remaining notes are on the crystal's structure and ground state.", "r²SCAN can give a metal moments that are too large, or that the real one lacks, and can choose the wrong order."], "caution": "Some of these results are doubtful; see the notes after them.", "structure": {"cell": {"a": 3.146, "c": 22.079}, "sites": [["Mg", "2g", 0, 0, 0.1943], ["Mg", "2g", 0, 0, 0.3986], ["Ti", "1a", 0, 0, 0], ["In", "1d", 0.5, 0.5, 0.5], ["In", "2h", 0.5, 0.5, 0.0933], ["In", "2h", 0.5, 0.5, 0.2967]], "relaxed_in": "r²SCAN", "starting_structure": "a calculated one from the Alexandria database"}, "values": {"sites": {"Mg1": {"Vzz_1e21_V_per_m2": 0.11, "asymmetry": 0.34, "isotope": "25Mg", "quadrupole_coupling_size_MHz": 0.52, "highest_NQR_line_MHz": 0.153}, "Mg2": {"Vzz_1e21_V_per_m2": 0.2, "asymmetry": 0.03, "isotope": "25Mg", "quadrupole_coupling_size_MHz": 0.968, "highest_NQR_line_MHz": 0.291}, "Ti": {"Vzz_1e21_V_per_m2": -2.37, "asymmetry": 0.04, "isotope": "49Ti", "quadrupole_coupling_size_MHz": 14.1, "highest_NQR_line_MHz": 3.03}, "In1": {"Vzz_1e21_V_per_m2": -3.37, "asymmetry": 0.0, "Vzz_axis": "along c", "isotope": "115In", "quadrupole_coupling_size_MHz": 62.9, "highest_NQR_line_MHz": 10.5}, "In2": {"Vzz_1e21_V_per_m2": -8.63, "asymmetry": 0.12, "Vzz_axis": "along c", "isotope": "115In", "quadrupole_coupling_size_MHz": 161, "highest_NQR_line_MHz": 26.8}, "In3": {"Vzz_1e21_V_per_m2": -3.23, "asymmetry": 0.01, "Vzz_axis": "along c", "isotope": "115In", "quadrupole_coupling_size_MHz": 60.3, "highest_NQR_line_MHz": 10.1}}}, "ground_state": {"method": "r²SCAN", "program": "dft", "energy_above_hull_meV_per_atom": 39, "magnetic_order": "antiferromagnetic"}, "notes_on_the_results": {"notes": ["At In1, a coarser mesh of k-points changes the gradient by 8%.", "At In3, a coarser mesh of k-points changes the gradient by 10%.", "By Löwdin's projections, In1's p orbital along the axis of Vzz holds 1.15 electrons, and the two across it 0.83 each on average; In2's p orbital along the axis of Vzz holds 1.11 electrons, and the two across it 0.80 each on average; In3's p orbital along the axis of Vzz holds 1.14 electrons, and the two across it 0.82 each on average. These counts move charge from anions to cations, so they compare only between sites with like neighbours, and to about 0.03 electron. In our tests such counts followed large changes of a gradient, but not always those of about 10%.", "At Mg1, Mg2 and Ti, a coarser mesh of k-points may change the gradient by up to a quarter, or by 0.04 × 10²¹ V/m² where it is small."]}, "run_times": {"this_property": ["r²SCAN single point with electric field gradients, 2 runs (20 atoms, spin-polarised): 65 s (208 k-points) and 70 s (392 k-points) on 16 vCPUs (AMD EPYC).", "r²SCAN single point (20 atoms, 256 k-points, spin-polarised): 78 s on 16 vCPUs (AMD EPYC).", "Together these used 57 vCPU-minutes."]}}